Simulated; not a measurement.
{"formula": "Cs2CaCuBr5", "space_group": "Cmc2_1", "property": "spin–orbit splittings at the band edges", "method": {"name": "r²SCAN with spin–orbit coupling", "program": "dft", "known_error": "In our tests on 11 semiconductors with no atom heavier than tellurium, r²SCAN's split-off energies were typically 5% under the measured ones (in Carrier and Wei, arXiv:cond-mat/0403409), while its gaps are usually too narrow, and its spin splittings have had only one test against measurement (Sakano et al., arXiv:1205.3005)."}, "notes": ["The bands, and so the gap, were made self-consistent with spin–orbit coupling, with no atom moved.", "The remaining notes are on the crystal's structure and ground state.", "r²SCAN binds monovalent Cu in halides too weakly against divalent Cu and the metal, by 0.3 to 0.5 eV for each Cu atom in our tests against measurement. So it makes the real CuCl, CuBr and CuI unstable, and halides with less Cu too stable.", "r²SCAN+rVV10 puts Cu's and Ag's filled d levels too high, so such a compound's gap is typically 1 to 2 eV too narrow, and can close."], "caution": "The crystal's structure or ground state is in some doubt; see the notes after the results.", "values": {"r²SCAN_gap_without_the_coupling_eV": 2.61, "r²SCAN_gap_with_the_coupling_eV": 2.58, "valence_top_at": "Γ", "conduction_bottom_at": "Γ", "valence_spin_splitting_meV": 0, "valence_spin_splitting_coefficient_α_eV_Å": 0.09, "conduction_spin_splitting_meV": 0, "conduction_spin_splitting_coefficient_α_eV_Å": "under 0.05"}, "structure": {"cell": {"a": 4.329, "b": 19.605, "c": 14.725}, "sites": [["Cs", "4a", 0, 0.1252, 0], ["Cs", "4a", 0, 0.1274, 0.3544], ["Ca", "4a", 0, 0.1826, 0.6704], ["Cu", "4a", 0, 0.4466, 0.2735], ["Br", "4a", 0, 0.0355, 0.6903], ["Br", "4a", 0, 0.3135, 0.0393], ["Br", "4a", 0, 0.3172, 0.307], ["Br", "4a", 0, 0.3267, 0.6769], ["Br", "4a", 0, 0.4993, 0.42]], "relaxed_in": "r²SCAN+rVV10", "starting_structure": "a calculated one from the Alexandria database"}, "ground_state": {"method": "r²SCAN+rVV10", "program": "dft", "energy_above_hull_meV_per_atom": 36, "magnetic_order": "none"}, "notes_on_the_results": {"notes": ["Without the coupling, neither edge is a threefold level that lies clear of the other bands, so no split-off energy is given.", "Spins at the valence edge: the band's two branches lie within 1 meV of each other. Near Γ they part by 2αk, with a linear coefficient α of 0.09 eV Å along [1 0 0] and next to nothing across it. The spins keep mostly to one axis, along [0 1 0]. Their component along it makes up 100% of their squared length, with each direction of k weighted by its splitting squared. Rashba's pattern makes up 48% of the spins' squared length, with the same weights.", "Spins at the conduction edge: the band's two branches lie within 1 meV of each other. Near Γ they have no splitting that is linear in k, or one with a coefficient under 0.05 eV Å. The fit gives about 0.012, which is too small to be resolved here.", "The remaining notes are on the crystal's structure and ground state.", "The crystal's relaxation moved far from the starting structure."]}, "run_times": {"this_property": ["r²SCAN single point, 2 runs (18 atoms): 23 s (20 k-points) and 58 s (80 k-points) on 4 vCPUs (Intel Xeon).", "r²SCAN single point with band energies (18 atoms, 20 k-points, bands at 54 k-points): 25 s on 16 vCPUs (Intel Xeon).", "r²SCAN single point with band energies (18 atoms, 20 k-points, bands at 5 k-points): 35 s on 4 vCPUs (Intel Xeon).", "r²SCAN+SOC single point with band energies (18 atoms, 20 k-points, with a search for the band edges over many further k-points): 3.2 min on 16 vCPUs (Intel Xeon).", "Together these used 66 vCPU-minutes."]}}